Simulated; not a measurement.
{"formula": "Y3MgNi2", "space_group": "P4/mmm", "property": "Bader charges", "method": {"name": "r²SCAN, with Bader's analysis of the density", "program": "our DFT code", "known_error": "In our tests on over 100 crystals, our DFT code's and VASP's mean charges of an element differed by 0.01 e in the median, and by about 0.3 e at most, in perchlorates, where our DFT code's match a calculation with all the electrons."}, "notes": ["Sites are numbered by element in the order of the structure's list, and are given only where an element's atoms differ by 0.05 e or more.", "A Bader charge is not an oxidation state: in a salt it's usually smaller, and in an alloy it also counts how the atoms share the space.", "Our own script averages the atoms' charges, and gives any maximum of the density on a bond between two like atoms of a non-metal or metalloid to those atoms.", "Electrons between the atoms, as in an electride, count as an atom's unless the density has a maximum there."], "structure": {"cell": {"a": 3.401, "c": 11.487}, "sites": [["Y", "1a", 0, 0, 0], ["Y", "2g", 0, 0, 0.2877], ["Mg", "1d", 0.5, 0.5, 0.5], ["Ni", "2h", 0.5, 0.5, 0.1503]], "relaxed_in": "r²SCAN", "starting_structure": "a calculated one from the Alexandria database"}, "values": {"mean_charges_e": {"Y": 1.35, "Mg": -0.54, "Ni": -1.76}, "charges_of_unlike_sites_e": {"Y1": 1.51, "Y2": 1.27}, "mean_basin_volumes_Å3": {"Y": 18.1, "Mg": 28.9, "Ni": 24.8}}, "ground_state": {"method": "r²SCAN", "program": "our DFT code", "energy_above_hull_meV_per_atom": 47, "magnetic_order": "none"}, "run_times": {"this_property": ["Our DFT code, r²SCAN single point with Bader charges (6 atoms, 600 k-points): 17 s on 4 vCPUs (AMD EPYC)."]}}